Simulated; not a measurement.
{"formula": "La4AuSe3", "space_group": "P2/c", "property": "Bader charges", "method": {"name": "r²SCAN+rVV10, with Bader's analysis of the density", "program": "our DFT code", "known_error": "In our tests on over 100 crystals, our DFT code's and VASP's mean charges of an element differed by 0.01 e in the median, and by about 0.3 e at most, in perchlorates, where our DFT code's match a calculation with all the electrons."}, "notes": ["A Bader charge is not an oxidation state: in a salt it's usually smaller, and in an alloy it also counts how the atoms share the space.", "Our own script averages the atoms' charges, and gives any maximum of the density on a bond between two like atoms of a non-metal or metalloid to those atoms.", "Electrons between the atoms, as in an electride, count as an atom's unless the density has a maximum there.", "The values leave out spin–orbit coupling."], "structure": {"cell": {"a": 7.549, "b": 8.663, "c": 7.438, "beta": 109.41}, "sites": [["La", "4g", 0.2482, 0.1251, 0.001], ["La", "4g", 0.252, 0.3742, 0.5015], ["Au", "2e", 0, 0.6242, 0.25], ["Se", "2e", 0, 0.1243, 0.25], ["Se", "2f", 0.5, 0.3726, 0.25], ["Se", "2f", 0.5, 0.8792, 0.25]], "relaxed_in": "r²SCAN+rVV10", "starting_structure": "a calculated one from the Alexandria database"}, "values": {"mean_charges_e": {"La": 1.57, "Au": -1.82, "Se": -1.48}, "mean_basin_volumes_Å3": {"La": 23.4, "Au": 37.1, "Se": 32.9}}, "ground_state": {"method": "r²SCAN+rVV10", "program": "our DFT code", "energy_above_hull_meV_per_atom": 33, "magnetic_order": "none"}, "run_times": {"this_property": ["Our DFT code, r²SCAN+rVV10 single point with Bader charges (16 atoms, 192 k-points): 40 s on 16 vCPUs (AMD EPYC)."]}}